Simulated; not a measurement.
{"formula": "Hg3Tl4O2", "space_group": "C2/m", "property": "band gap", "method": {"name": "HSE06, without phonons or spin–orbit coupling, but for the values that name the coupling", "program": "dft", "known_error": "In our tests HSE06 closed several narrow gaps, of up to 0.3 eV, and an optical one of 0.75 eV. A zero can also be false where the real crystal has a lower symmetry."}, "notes": ["The calculation keeps the crystal's symmetry, so it could miss a gap that needs orbitals or charges to order, or atoms to pair."], "caution": "The crystal's structure or ground state is in some doubt; see the notes after the results.", "values": {"band_gap_eV": 0.0, "band_gap_with_spin_orbit_eV": 0.0}, "structure": {"cell": {"a": 16.486, "b": 3.46, "c": 8.197, "beta": 106.58}, "sites": [["Hg", "2a", 0, 0, 0], ["Hg", "4i", 0.1537, 0, 0.4955], ["Tl", "4i", 0.203, 0, 0.1429], ["Tl", "4i", 0.4455, 0, 0.2831], ["O", "4i", 0.3281, 0, 0.0612]], "relaxed_in": "r²SCAN+rVV10", "starting_structure": "a calculated one from the Alexandria database"}, "ground_state": {"method": "r²SCAN+rVV10", "program": "dft", "energy_above_hull_meV_per_atom": 88, "band_gap_eV": 0.0, "band_gap_with_spin_orbit_eV": 0.0, "magnetic_order": "none"}, "notes_on_the_results": {"notes": ["The valence and conduction bands overlap, by at least 0.03 eV.", "When HSE06 is made self-consistent with spin–orbit coupling, any gap is still under 0.05 eV.", "The remaining notes are on the crystal's structure and ground state.", "The ground state's bands, in r²SCAN+rVV10, touch or overlap only slightly, and that functional can close a real gap."]}, "run_times": {"this_property": ["HSE06 single point with band energies (9 atoms, 80 k-points, bands at 8 k-points): 29 s on 16 vCPUs (Intel Xeon).", "HSE06+SOC single point with band energies (9 atoms, 80 k-points, bands at 3 k-points): 3.6 min on 32 vCPUs (Intel Xeon).", "Together these used 2.1 vCPU-hours."]}}